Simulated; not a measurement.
{"formula": "PdTe2", "space_group": "P-3m1", "property": "relaxed structure and ground state", "method": {"name": "r²SCANh", "program": "dft", "in_general": "The crystal is relaxed with density functional theory in a plane-wave PAW code, using r²SCANh, a hybrid of r²SCAN with a tenth of exact exchange, with spin. DFT starts from a learned potential's guess (PET-MAD or PET-OMat) where that lies near the starting structure, and from the starting structure too where the guess goes far. A few collinear magnetic orders are tried wherever a moment survives, and the relaxation keeps the starting symmetry unless such an order lowers it. All this is at 0 K, for perfectly ordered crystals, without zero-point energy, spin–orbit coupling, a Hubbard U or long-range dispersion forces. Here r²SCAN relaxes each crystal first and searches its magnetic orders. r²SCANh then relaxes it again on a coarser k-mesh, and its energy is corrected to the usual mesh by the change that r²SCAN shows between the two. That leaves an error of about 2 meV per atom in an insulator, and up to 20 in a metal. Where both functionals give a crystal no moments and a gap of over 0.15 eV, and r²SCAN shows that the coarser mesh displaces its structure, that is corrected in the same way."}, "notes": ["r²SCANh began from r²SCAN's result, and ran on a coarser k-mesh. Its energy is corrected to the usual mesh by the change that r²SCAN shows between the two, which in a metal leaves it uncertain by 5 to 20 meV per atom."], "structure": {"cell": {"a": 4.055, "c": 5.257}, "sites": [["Pd", "1a", 0, 0, 0], ["Te", "2d", "1/3", "2/3", 0.2583]], "relaxed_in": "r²SCANh", "starting_structure": "a measured one from the Crystallography Open Database", "before_relaxation": {"space_group": "P-3m1", "cell": {"a": 4.024, "c": 5.113}, "sites": [["Pd", "1a", 0, 0, 0], ["Te", "2d", "1/3", "2/3", 0.2663]]}}, "values": {"volume_Å3_per_atom": 24.96, "density_g_per_cm3": 8.02, "formation_energy_eV_per_atom": -0.347, "band_gap_eV": 0.0, "magnetic_order": "none"}, "measured": ["Measured at 113 K: a = 4.024 Å and c = 5.113 Å (Pell et al., Acta Crystallographica C, 1996; COD 2004955). The relaxed volume is 4.4% larger. In the measured cell, the relaxed fractional coordinates put every atom within 0.05 Å of its measured place."], "notes_on_the_results": {"notes": ["Relaxed PdTe₂: space group P-3m1, 3 atoms in the primitive cell, 24.96 Å³ per atom, 8.02 g/cm³", "Neighbours: Pd has 6 Te at 2.71 Å [PdTe₆ octahedron, angles 83 to 97°]. Te has 3 Pd at 2.71 Å.", "The strongest bonds, judged by their lengths, form layers, and the shortest contact between those is Te–Te at 3.46 Å.", "Formation energy: −0.347 eV per atom, from fcc Pd (space group Fm-3m, ferromagnetic in the lowest state that our search found in r²SCANh, unlike the real metal) and trigonal Te (space group P3_121).", "Magnetism: no moments. No lower state with moments came from a search in r²SCAN, or from a start with high spins in r²SCANh. r²SCANh wasn't started with opposed spins, with which it often opens a gap in a salt whose d levels are partly filled. So such a state may lie lower.", "r²SCAN had relaxed the crystal to 25.05 Å³ per atom.", "Band gap (r²SCANh): none, so it is a metal."]}, "run_times": {"this_calculation": ["r²SCAN single point, 12 runs: from 4 s (3 atoms, 486 k-points, light settings) to 19 s (3 atoms, 3,328 k-points) on 4 vCPUs, summing to 1.9 min.", "r²SCAN relaxation (3 atoms, 486 k-points, 6 steps): 14 s on 4 vCPUs (Intel Xeon).", "r²SCAN relaxation (3 atoms, 3,328 k-points, 4 steps): 27 s on 16 vCPUs (Intel Xeon).", "r²SCAN+U single point, 11 runs: from 4 s (3 atoms, 525 k-points, spin-polarised, light settings) to 30 s (6 atoms, 288 k-points, spin-polarised, light settings) on 4 vCPUs, summing to 2.7 min.", "r²SCANh single point, 4 runs (3 atoms, 288 k-points): from 28 s to 97 s (spin-polarised) on 16 vCPUs, summing to 3.8 min.", "PBEsol+U single point (3 atoms, 36 k-points, spin-polarised): 4 s on 4 vCPUs (Intel Xeon).", "r²SCANh relaxation (3 atoms, 288 k-points, 6 steps): 2.6 min on 16 vCPUs (AMD EPYC).", "Together these used 2.2 vCPU-hours."]}}